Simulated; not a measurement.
{"formula": "ScMg", "space_group": "P4/nmm", "property": "optical response and colour of a metal", "method": {"name": "r²SCAN", "program": "dft", "known_error": "In our tests on 21 metals, its reflectance near 633 nm missed the measured one by 4 percentage points in the median, but by 19 to 28 in copper, TiN and AuAl₂, and in an earlier test by 38 in VN."}, "notes": ["The spectrum is that of independent particles, without local fields or spin–orbit coupling. The free electrons' damping isn't calculated, but taken as 0.1 eV. The transitions between bands are smeared by 0.1 eV, and their lifetimes, which would smooth peaks and dips, are left out.", "A reflectance is a flat surface's at normal incidence, and the colour is that of its mirror reflection in daylight. They and ε are means over polarisations. The film is free-standing and has that mean ε, and the sunlight is AM1.5G. The sphere is far smaller than the wavelength, and a value for a range is a mean over photon energy. The dip is the lowest clear local minimum from 390 to 750 nm, and its place is only rough.", "These are the figures of the magnetic order that is given, and can change much with that order. The plasma energy and colour can be far off if the moments are false.", "The lowest plasmon is taken as the first energy at which ε₁ rises through zero with an ε₂ under 2, or under 5 if that zero is sharp. The strongest peak of energy loss can lie far higher. Over 8 eV ε₁ often grazes zero, so the plasmon can be many eV wide, and another zero could have counted. Its energy hasn't been tested against measurement."], "caution": "The crystal's structure or ground state is in some doubt; see the notes after the results.", "structure": {"origin_choice": 2, "cell": {"a": 3.256, "c": 8.949}, "sites": [["Sc", "2c", 0.25, 0.25, 0.1261], ["Mg", "2c", 0.25, 0.25, 0.6185]], "relaxed_in": "r²SCAN", "starting_structure": "a calculated one from the Alexandria database"}, "values": {"unscreened_plasma_energy_of_free_electrons_eV": 3.85, "least_unscreened_plasma_energy_over_polarisations_eV": 2.39, "polarisation_of_plasmon_and_onset": "across c", "lowest_plasmon_eV": 12.05, "interband_onset_eV": null, "reflectance_percent": {"450 nm": 54, "550 nm": 62, "633 nm": 59, "650 nm": 59}, "permittivity_at_633_nm": {"ε1": -5.4, "ε2": 20}, "dip_in_reflectance": {"wavelength_nm": 450, "reflectance_percent": 54}, "interband_ε2": {"0.5 eV": 51, "0.75 eV": 38, "1 eV": 32, "1.25 eV": 36, "1.5 eV": 29, "2 eV": 19, "3 eV": 13, "5 eV": 4.7}, "plasmonic_quality_−ε1/ε2_at_633_nm": 0.28, "colour_CIELAB": {"L*": 82, "a*": -3, "b*": 5, "C*": 6}, "sunlight_absorbed_by_an_opaque_piece_percent": 37, "daylight_through_a_10_nm_film_percent": 24, "width_of_hyperbolic_range_eV": 0.0, "absorption_of_a_small_sphere_in_water_um2_per_um3": {"400 to 700 nm": 17, "700 to 1350 nm": 4.8}, "mean_interband_ε2_from_800_to_2500_nm": 36}, "ground_state": {"method": "r²SCAN", "program": "dft", "energy_above_hull_meV_per_atom": 0, "magnetic_order": "ferromagnetic", "kind_of_order_is_decided_in_this_method": false}, "notes_on_the_results": {"notes": ["The free electrons' plasma energy is 3.85 eV (4.4 across c and 2.4 along c). The plasmon is given for light polarised across c, where the crystal conducts best. With the transitions between bands, the lowest plasmon lies at 12.05 eV, where that polarisation's ε₁ rises through zero and ε₂, with the free electrons' part, is 0.21.", "Up to 8 eV, the mean ε₂ of the transitions between bands has a local peak of 4.7 at 5.0 eV. For light polarised across c, the ε₂ of the transitions between bands is already over 1 at 0.3 eV, the lowest energy that is looked at, so no onset is given. A clear window, in which it stays under 1 just above the plasmon, is looked for only where the plasmon lies under 5 eV.", "At 633 nm, depending on the polarisation, it reflects 57% across c and 63% along c, a contrast of 6 points.", "Between 0.5 and 5 eV, a small sphere of it in water absorbs with its most prominent peak at 4.44 eV, where its cross-section for each volume is 128 μm² per μm³ and ε is −3.4 + 3.5i for the polarisation that absorbs most. The sphere's plasmon needs ε₁ near −3.5 and a small ε₂.", "From 0.3 eV, the lowest energy that is looked at, to 1.32 eV, ε₁ is negative for one polarisation and positive for another. But to count as hyperbolic it has to be larger in size than ε₂ in both, and no such range is 0.05 eV wide. Within that stretch it comes nearest at 0.34 eV, where ε is −108 + 77i across c and 21 + 93i along c.", "The remaining notes are on the crystal's structure and ground state.", "The magnetic order is undecided, since the lowest states are too close to rank with confidence. DFT often gives a metal weak moments that the real one lacks, so this one's may not be real."]}, "run_times": {"this_property": ["r²SCAN single point with independent-particle optics (4 atoms, 2,304 k-points, 60 bands, k·p interpolation between the k-points, spin-polarised): 2.0 min on 4 vCPUs (AMD EPYC)."]}}